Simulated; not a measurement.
{"formula": "Rb3CeV2O8", "space_group": "P-3m1", "property": "band gap", "method": {"name": "HSE06, without phonons or spin–orbit coupling", "program": "dft", "known_error": "We have no test on such magnets, and in our tests on 44 magnetic insulators of 3d metals HSE06 missed the measured gap by 0.7 eV on average."}, "notes": ["The remaining notes are on the crystal's structure and ground state.", "r²SCAN+U can choose the wrong magnetic order, or give one to a crystal that really has none."], "caution": "The crystal's structure or ground state is in some doubt; see the notes after the results.", "structure": {"cell": {"a": 6.123, "c": 7.912}, "sites": [["Rb", "1a", 0, 0, 0], ["Rb", "2d", "1/3", "2/3", 0.3057], ["Ce", "1b", 0, 0, 0.5], ["V", "2d", "1/3", "2/3", 0.755], ["O", "2d", "1/3", "2/3", 0.9633], ["O", "6i", 0.1794, 0.8206, 0.6793]], "relaxed_in": "r²SCAN+U (U = 1 eV on Ce and 1 eV on V)", "starting_structure": "a calculated one from the Alexandria database"}, "values": {"band_gap_eV": 2.69, "gap_type": "direct", "valence_top_at": "Γ", "conduction_bottom_at": "Γ", "least_direct_gap_eV": 2.69, "sizes_of_the_largest_moments_within_atomic_spheres_μB": {"Ce": 0.94}}, "ground_state": {"method": "r²SCAN+U", "program": "dft", "energy_above_hull_meV_per_atom": 0, "band_gap_eV": 1.01, "magnetic_order": "ferromagnetic", "kind_of_order_is_decided_in_this_method": false}, "notes_on_the_results": {"notes": ["Both edges belong to the majority spin.", "The valence bands are as high at K, to within 0.01 eV.", "The remaining notes are on the crystal's structure and ground state.", "The magnetic order is undecided, since the lowest states are too close to rank with confidence."]}, "run_times": {"this_property": ["HSE06 single point with band energies (14 atoms, 36 k-points, bands at 3 k-points, spin-polarised): 59 s on 16 vCPUs (AMD EPYC)."]}}